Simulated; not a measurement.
{"formula": "Ba2InTiS5", "space_group": "Cmc2_1", "property": "phonon spectrum", "method": {"name": "harmonic phonons by finite displacements in r²SCAN+rVV10", "program": "The DFT code for the forces and phonopy 4.13 for the interpolation, with our own scripts for the force constants and sums", "known_error": "In our tests of r²SCAN on magnetic insulators, mostly with a U, the highest optical frequency at Γ, without any longitudinal shift, was typically 1% from the measured one and at worst 35% (17 crystals), and the entropy, which lacks the spins' part, up to 22% too low (4)."}, "notes": ["The force constants are from frozen waves at 6 distinct wavevectors, on a superlattice that is at least 8 Å across.", "The LO–TO splitting is from Born charges and ε∞ found by perturbation theory with PBEsol+U, on the crystal as relaxed in PBEsol+U, with a U of 4 eV on Ti, so the longitudinal modes and the highest frequency are less sure than the rest.", "The optical frequencies at Γ are without the shift of the longitudinal modes.", "On a superlattice under 10 Å across the displacements may be off by 5% or more, since it has few of the long waves on which they rest.", "The sums over the modes are given whether or not the crystal survives to each temperature, and leave out anharmonicity, thermal expansion and the spins' part.", "An instability between the calculated wavevectors could be missed, as could a weak one to a uniform strain.", "The Debye temperature is that of a Debye spectrum with the same mean frequency, and can lie far from the usual one, which rests on the sound waves.", "The dispersion's lines are in the reciprocal axes of the conventional cell, and run from Γ up to the wave that doubles the primitive cell. A point with * is interpolated, which is least sure for the lowest branches, and can make a real mode imaginary. At ζ = 0 the longitudinal modes have their shift for that direction. On a superlattice under 10 Å across, a low mode with * can be off by half or more, as one was in our test of HfVGe.", "Wavevectors q are in the reciprocal axes of the conventional cell. After ≡ comes the shortest equivalent one.", "The remaining notes are on the crystal's structure and ground state.", "Without a U, the gap in r²SCAN+rVV10 of a compound with moments on an open d shell can be several times too narrow.", "r²SCAN+rVV10 can choose the wrong magnetic order, or give one to a crystal that really has none."], "values": {"has_imaginary_modes": false, "highest_frequency_cm-1": 389, "optical_frequencies_at_gamma_cm-1": [52, 57, 59, 61, 63, 70, 74, 76, 78, 83, 87, 87, 95, 101, 105, 106, 106, 116, 123, 131, 136, 148, 148, 150, 152, 176, 179, 186, 186, 188, 193, 208, 209, 227, 234, 243, 244, 245, 255, 275, 276, 293, 299, 306, 308, 326, 327, 344, 351, 356, 368], "highest_longitudinal_frequency_at_gamma_cm-1": 386, "frequencies_at_zone_boundary_cm-1": {"q = (0, 0, 1/2)": [31, 31, 36, 36, 54, 54, 66, 66, 68, 68, 76, 76, 81, 81, 90, 90, 105, 105, 106, 106, 121, 121, 143, 143, 149, 149, 150, 150, 178, 178, 186, 186, 193, 193, 209, 209, 234, 234, 244, 244, 254, 254, 276, 276, 302, 302, 307, 307, 326, 326, 350, 350, 365, 365], "q = (1, 0, 0) ≡ (0, 1, 0)": [33, 46, 47, 47, 52, 57, 63, 64, 70, 71, 73, 73, 80, 80, 80, 86, 105, 109, 109, 110, 128, 129, 136, 139, 143, 149, 149, 154, 176, 179, 185, 187, 191, 193, 208, 222, 228, 234, 243, 245, 247, 265, 274, 274, 294, 297, 312, 313, 326, 327, 345, 351, 376, 389], "q = (1, 0, 1/2) ≡ (0, 1, 1/2)": [46, 46, 52, 52, 52, 52, 58, 58, 68, 68, 77, 77, 79, 79, 86, 86, 103, 103, 108, 108, 126, 126, 141, 141, 147, 147, 149, 149, 177, 177, 186, 186, 192, 192, 218, 218, 226, 226, 244, 244, 258, 258, 274, 274, 295, 295, 313, 313, 326, 326, 349, 349, 381, 381], "q = (1/2, 1/2, 0)": [57, 59, 67, 68, 70, 77, 78, 79, 81, 85, 89, 89, 90, 94, 103, 108, 117, 122, 127, 128, 145, 145, 154, 156, 169, 170, 179, 180, 185, 186, 202, 204, 211, 211, 214, 216, 221, 223, 237, 238, 250, 251, 255, 255, 292, 294, 297, 298, 332, 336, 339, 342, 354, 366], "q = (1/2, 1/2, 1/2)": [59, 59, 68, 68, 74, 74, 78, 78, 83, 83, 89, 89, 92, 92, 103, 103, 122, 122, 127, 127, 145, 145, 155, 155, 170, 170, 178, 178, 185, 185, 203, 203, 211, 211, 215, 215, 222, 222, 238, 238, 251, 251, 255, 255, 293, 293, 298, 298, 334, 334, 339, 339, 361, 361]}, "dispersion_cm-1": {"(ζ, 0, 0)": {"ζ = 0": [0, 0, 0, 52, 57, 59, 61, 63, 70, 74, 76, 78, 83, 87, 87, 95, 101, 105, 106, 107, 116, 123, 131, 136, 148, 149, 152, 157, 177, 179, 186, 188, 193, 205, 208, 209, 227, 234, 244, 245, 255, 275, 276, 286, 293, 299, 306, 308, 327, 343, 344, 351, 356, 368], "ζ = 1/2*": [57, 60, 67, 68, 69, 77, 78, 79, 84, 85, 88, 89, 90, 92, 105, 108, 117, 122, 127, 128, 144, 146, 154, 156, 170, 170, 179, 180, 185, 186, 202, 204, 211, 212, 214, 217, 221, 222, 236, 238, 250, 251, 255, 255, 292, 294, 297, 298, 332, 336, 339, 342, 354, 366], "ζ = 1": [33, 46, 47, 47, 52, 57, 63, 64, 70, 71, 73, 73, 80, 80, 80, 86, 105, 109, 109, 110, 128, 129, 136, 139, 143, 149, 149, 154, 176, 179, 185, 187, 191, 193, 208, 222, 228, 234, 243, 245, 247, 265, 274, 274, 294, 297, 312, 313, 326, 327, 345, 351, 376, 389]}, "(0, ζ, 0)": {"ζ = 0": [0, 0, 0, 52, 57, 59, 61, 63, 70, 74, 76, 78, 83, 87, 87, 97, 103, 105, 106, 106, 123, 131, 131, 138, 148, 149, 150, 158, 176, 179, 186, 186, 188, 194, 208, 212, 234, 243, 244, 245, 247, 257, 275, 278, 293, 299, 306, 313, 326, 327, 344, 356, 365, 386], "ζ = 1/2*": [22, 25, 37, 50, 57, 58, 60, 63, 67, 73, 73, 75, 82, 83, 86, 96, 103, 105, 108, 108, 126, 131, 133, 139, 144, 148, 150, 156, 176, 179, 185, 187, 190, 193, 208, 216, 233, 237, 243, 245, 247, 262, 274, 276, 293, 298, 310, 313, 326, 327, 345, 353, 371, 388], "ζ = 1": [33, 46, 47, 47, 52, 57, 63, 64, 70, 71, 73, 73, 80, 80, 80, 86, 105, 109, 109, 110, 128, 129, 136, 139, 143, 149, 149, 154, 176, 179, 185, 187, 191, 193, 208, 222, 228, 234, 243, 245, 247, 265, 274, 274, 294, 297, 312, 313, 326, 327, 345, 351, 376, 389]}, "(0, 0, ζ)": {"ζ = 0": [0, 0, 0, 52, 57, 59, 61, 63, 70, 74, 76, 78, 83, 87, 89, 95, 101, 105, 106, 106, 116, 123, 136, 146, 148, 150, 151, 152, 176, 179, 186, 186, 193, 194, 208, 209, 227, 243, 243, 245, 251, 255, 276, 277, 299, 305, 308, 308, 326, 327, 349, 351, 360, 368], "ζ = 1/4*": [16, 19, 28, 44, 49, 63, 64, 66, 69, 74, 74, 78, 81, 83, 90, 92, 103, 105, 106, 106, 118, 122, 139, 146, 148, 149, 150, 151, 177, 179, 186, 186, 193, 194, 209, 209, 229, 240, 243, 245, 252, 255, 276, 276, 300, 304, 307, 307, 326, 327, 350, 351, 362, 368], "ζ = 1/2": [31, 31, 36, 36, 54, 54, 66, 66, 68, 68, 76, 76, 81, 81, 90, 90, 105, 105, 106, 106, 121, 121, 143, 143, 149, 149, 150, 150, 178, 178, 186, 186, 193, 193, 209, 209, 234, 234, 244, 244, 254, 254, 276, 276, 302, 302, 307, 307, 326, 326, 350, 350, 365, 365]}}, "density_of_states": {"bin_width_cm-1": 20, "percent_of_modes": [0, 1, 5, 13, 9, 7, 6, 6, 5, 7, 7, 6, 4, 4, 5, 3, 4, 5, 2, 0]}, "mean_frequency_cm-1": 179, "mean_frequency_by_element_cm-1": {"Ba": 92, "In": 127, "Ti": 196, "S": 222}, "debye_temperature_of_the_mean_frequency_K": 344, "widest_gap_cm-1": 13, "branch_groups": [{"branches": 48, "range_cm-1": [0, 313], "kinetic_energy_percent": {"S": 53, "Ba": 25, "In": 11, "Ti": 11}}, {"branches": 6, "range_cm-1": [326, 389], "kinetic_energy_percent": {"S": 77, "Ti": 13}}], "zero_point_energy_meV_per_atom": 33.4, "vibrational_free_energy_meV_per_atom": {"50 K": 33, "100 K": 29, "200 K": 9, "298 K": -20, "600 K": -154, "1000 K": -390}, "vibrational_entropy_J_per_K_mol_atoms": {"50 K": 4.0, "100 K": 11.8, "200 K": 24.6, "298 K": 33.5, "600 K": 50.2, "1000 K": 62.8}, "isochoric_heat_capacity_J_per_K_mol_atoms": {"50 K": 7.5, "100 K": 15.0, "200 K": 21.3, "298 K": 23.1, "600 K": 24.5, "1000 K": 24.8}, "isochoric_specific_heat_at_298_K_J_per_g_K": 0.348, "mean_on_site_force_constant_N_per_m": {"Ba": 80, "In": 173, "Ti": 127, "S": 105}, "rms_displacement_along_one_axis_at_298_K_Å": {"Ba": 0.1, "In": 0.105, "Ti": 0.096, "S": 0.104}, "rms_displacement_along_one_axis_at_0_K_Å": {"Ba": 0.039, "In": 0.041, "Ti": 0.047, "S": 0.054}, "rms_displacement_by_axis_at_298_K_Å": {"Ba": {"a": 0.091, "b": 0.102, "c": 0.108}, "In": {"a": 0.097, "b": 0.111, "c": 0.105}, "Ti": {"a": 0.092, "b": 0.1, "c": 0.095}, "S": {"a": 0.101, "b": 0.107, "c": 0.103}}}, "structure": {"cell": {"a": 4.032, "b": 17.67, "c": 12.64}, "sites": [["Ba", "4a", 0, 0.1189, 0], ["Ba", "4a", 0, 0.1391, 0.3855], ["In", "4a", 0, 0.4459, 0.2423], ["Ti", "4a", 0, 0.2164, 0.6698], ["S", "4a", 0, 0.0561, 0.631], ["S", "4a", 0, 0.2901, 0.0493], ["S", "4a", 0, 0.31, 0.3066], ["S", "4a", 0, 0.3477, 0.6873], ["S", "4a", 0, 0.4948, 0.9129]], "relaxed_in": "r²SCAN+rVV10", "starting_structure": "a calculated one from the Alexandria database"}, "ground_state": {"method": "r²SCAN+rVV10", "program": "dft", "energy_above_hull_meV_per_atom": 50, "magnetic_order": "antiferromagnetic"}, "notes_on_the_results": {"notes": ["The zone's boundary is listed only where a wave doubles the cell. The softest mode there has 49% of its kinetic energy on Ba, 24% on S and 20% on In, and moves the atoms mostly along b.", "The forces are those of its calculated antiferromagnetic order at 0 K."]}, "run_times": {"this_property": ["r²SCAN+rVV10 single point, 145 runs (spin-polarised): from 40 s (18 atoms, 128 k-points) to 6.3 min (36 atoms, 64 k-points) on 16 vCPUs, summing to 5.4 h.", "PBEsol+U single point, 4 runs (18 atoms, spin-polarised): from 28 s (20 k-points, light settings) to 67 s (24 k-points) on 4 vCPUs (Intel Xeon), summing to 2.7 min.", "PBEsol+U single point (18 atoms, 120 k-points, spin-polarised): 44 s on 16 vCPUs (Intel Xeon).", "PBEsol+U search for the lowest filling of the orbitals, 2 runs (18 atoms, 10 k-points, spin-polarised, light settings): 44 s to 3.4 min each on 4 vCPUs (Intel Xeon).", "PBEsol+U relaxation (18 atoms, 24 k-points, spin-polarised, 7 steps): 16 s on 16 vCPUs (AMD EPYC).", "PBEsol+U single point with band energies, 2 runs (18 atoms, 120 k-points, spin-polarised): 14 s (bands at 6 k-points) and 40 s (bands at 63 k-points) on 16 vCPUs.", "PBEsol+U DFPT permittivity and Born charges with their ground state (18 atoms, 40 k-points, 384-point k-mesh for the field's response in a reduced basis, spin-polarised): 15 min on 32 vCPUs (Intel Xeon).", "phonopy, phonon spectrum and thermal properties from given force constants (18 atoms): 5 s on 4 vCPUs (AMD EPYC).", "phonopy, phonon density of states from given force constants (18 atoms): 3 s on 4 vCPUs (AMD EPYC).", "phonopy, phonon dispersion from given force constants (18 atoms): 2 s on 4 vCPUs (AMD EPYC).", "Together these used 96 vCPU-hours."]}}